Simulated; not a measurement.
{"formula": "Tm3Ir", "space_group": "Pnma", "property": "plasma frequency and Fermi velocity", "method": {"name": "r²SCAN", "program": "Our DFT code and BoltzTraP2 26.3.1", "known_error": "In our tests on 28 metals, its plasma frequencies missed the measured ones by 13% in the median and were mostly too high, most of all in the magnets Fe and FeSn, at 1.7 and 2.6 times the measured."}, "notes": ["BoltzTraP2 interpolated the bands from 616 irreducible k-points. The sums over the Fermi surface are at 300 K, without spin–orbit coupling. The plasma frequency is Drude's, unscreened. All electrons are taken to have one mean free path λ, which isn't calculated. Correlations that make electrons heavier are left out.", "The remaining notes are on the crystal's structure and ground state.", "Tm is calculated as trivalent, with its 4f electrons held in the core, so their moment and levels are left out. Its PAW file is pslibrary's, regenerated with an added f projector that was set by agreement with VASP.", "The ground state's values with spin–orbit coupling are our DFT code's without it, plus the changes that VASP finds in r²SCAN, since our DFT code can't add it with our PAW files that hold 4f electrons in the core."], "structure": {"cell": {"a": 7.11, "b": 8.924, "c": 6.347}, "sites": [["Tm", "4c", 0.0357, 0.25, 0.1208], ["Tm", "8d", 0.1754, 0.061, 0.6777], ["Ir", "4c", 0.3889, 0.25, 0.9664]], "relaxed_in": "r²SCAN", "starting_structure": "a calculated one from the Materials Project"}, "values": {"plasma_frequency_eV": 2.07, "rms_fermi_velocity_1e5_m_per_s": 2.36, "resistivity_times_mean_free_path_1e-16_ohm_m2": 29.8, "lowest_plasma_frequency_eV": 1.97, "highest_plasma_frequency_eV": 2.18, "resistivity_times_mean_free_path_along_best_axis_1e-16_ohm_m2": 29.0, "resistivity_times_mean_free_path_along_worst_axis_1e-16_ohm_m2": 31.4}, "ground_state": {"method": "r²SCAN", "program": "our DFT code", "energy_above_hull_meV_per_atom": 0, "magnetic_order_without_4f_moments": "none"}, "notes_on_the_results": {"notes": ["The plasma frequency is 2.18 eV along c, 2.06 along b and 1.97 along a, with a root mean square of 2.07. On their own k-mesh, these sums have 0.74 states per eV and atom at the Fermi level.", "The resistivity times λ is 29.0 × 10⁻¹⁶ Ω m² along c, 29.2 along b and 31.4 along a, with a harmonic mean of 29.8."]}, "run_times": {"this_property": ["Our DFT code, r²SCAN single point with band energies, 7 runs (16 atoms, 120 k-points): from 22 s (bands at 105 k-points) to 64 s (bands at 616 k-points) on 16 vCPUs, summing to 4.5 min.", "BoltzTraP2, band interpolation and Boltzmann transport, 4 runs (16 atoms, 10 bands): from 3 s (45 irreducible k-points) to 6 s (616 irreducible k-points) on 4 vCPUs (AMD EPYC), summing to 15 s.", "Together these used 72 vCPU-minutes."]}}